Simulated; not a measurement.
{"film": "W", "face": "W(110)", "precursor": "WF6", "co_reactants": ["HCOOH"], "about": "A calculated cycle of thermal atomic layer deposition (ALD), in growth on one face of the film itself, so it says nothing of nucleation on another material. Its values are calculated, and use a measurement only where they say so. The precursor and the process may never have been tried, and volatility wasn't calculated. * marks an adsorbed species, (g) a gas and (s) a solid. Formulas show which atoms are joined, and no multiple bonds.", "caveat": "In rev-vdW-DF2's tests of this slab with Cl, CO and an adatom, a finer k-mesh than the energies' moved an energy of adsorption by up to 0.04 eV (2.1%), a wider cell (where the site was the same) by 0.010 eV (0.5%), and more held layers by 0.02 eV (0.8%), where the percentages are of those energies' mean size.", "series": ["Thermal ALD on W(110) with HCOOH, in which the metal's precursor changes", "Thermal ALD on W(110) from WF6, in which the co-reactant changes", "Thermal ALD from WF6 and HCOOH, in which the film or its face changes"], "conditions": "WF6 at 10 Pa for 2 s, then HCOOH at 100 Pa for 10 s, each followed by 5 s in vacuum.", "method": {"slab": "The slab was cut from the crystal at rev-vdW-DF2's lattice (a = 3.172 Å), and is 6.7 Å thick, with its lowest 50% of atoms held.", "dft": "Plane-wave PAW DFT in our DFT code. Each adsorbed fragment and each step was calculated alone on a slab about 11 to 14 Å wide. Learned potentials proposed poses and paths, and rev-vdW-DF2 gave the structures and the adsorbates' harmonic vibrations. r²SCAN+rVV10, optB88-vdW and RPBE are single points on those. optB88-vdW is close kin to rev-vdW-DF2, so their agreement shows little. RPBE has no dispersion, and can leave a molecule unbound on those structures, which acts as a false barrier to its landing, so its kinetics means little for bulky precursors.", "network": "The steps were listed by rule: the loss of each ligand, the scissions of small fragments, chosen transfers of H and of ligands, and the ways to volatile products. A step outside that list may be faster. A metal complex or silane that any of our cycles doses is taken only in the pose in which it lands, even where a step makes it on the face. Some have a form that is lower by 0.2 to about 2 eV, so such a step can be far too slow. No step here joins C* to C2*, which can matter. ", "rates": "Harmonic transition-state theory, on the adsorbates' own modes less a saddle's lowest, with those under 50 cm⁻¹ raised to that, and ideal gases with their full entropy. There's no tunnelling, and equivalent paths count once. Diffusion and a molecule's landing in its adsorbed state are assumed to have no barrier. An atom joins or leaves a solid, with no barrier, as a bare adatom. On a flat face a lone one usually lies well above the solid, so the last ligand may leave more easily at a real step or island. A metal atom can also do so with one of the face's O, as at a kink, and in a further run with one halogen. Either can give etching, which may or may not be real. Where DFT's layers of a compound film's own elements, or of Al or Zn, gather into islands, atoms also pass straight between those and the solids, which can speed etching as well as growth, though a step's values are a lone adatom's. Other atoms first have to leave theirs.", "simulation": "Our own mean-field rate equations, with 15 sites a nm² and nothing fitted to measurements, ran from the clean face for up to 100 cycles. Residues can go on building up for thousands, so even a growth that isn't marked as still changing may later fall, or stop. By-products never return, one with a metal, Si or B but no C or H leaves no faster than its vapour pressure in that functional allows (where it isn't also a reactant, and the calculated solids and 100 Pa of O2 can make it up; RPBE's is often many powers of ten above the others', and can give false etching), and the face keeps its structure. In a cycle, residues stay on top and block the face, and a solid that their chemical potentials favour is only noted. The precursor was also run by itself, on the steps that all its cycles on this face share, and once more with its metal's carbides, nitrides, oxides and phosphides free to grow and one atomic layer of the film within reach. Any carbon of its own can also become graphite, with no barrier, in a third such run, and in no other. In those three its own O, and its N except on a nitride, are crowded as its other fragments are. No other solid has a surface of its own, so the model can miss the growth of an oxide that ends a real window. The cycles ended sooner only where they repeated exactly, or were very slow to integrate. Any others are marked as still changing if their deposit varied by over 5% plus 0.005 atoms a nm² in the last 30, unless they swing. A swing's mean can depend on the time steps. Bare foreign adatoms that are under 1e-20 a site name no solid, unless the face also holds islands of them, or bare carbon chains.", "crowding": "A fragment's binding weakens as in DFT's layers of it, or of one with the same two or more atoms other than H, and steeply beyond the densest, which a small cell can make too sharp for a large ligand. Any other, and NH3, is raised by the layer's spreading pressure times its van der Waals footprint, and if it's volatile by at most its binding. Any attraction in DFT's layers is left out, unless single atoms gather into islands. A gas with a calculated vapour pressure counts as volatile above 1e-4 Pa, a sharp switch that can itself start or stop the growth. Only this cycle's own layers lend their curves, so another cycle on this face may crowd the same fragment differently. A molecule that may lie on top of the layer takes almost no room, so one that evaporates slowly can pile up past a layer. A metal complex's saddle is raised as its reactants are, and any other by the mean of its two sides. There are no hydrogen bonds between unlike species, so NH3 and H2O are hindered too much. In 5678 of our rev-vdW-DF2 calculations of a fragment or a saddle in a layer of another, made after this rule was chosen, the mean rise was 0.52 eV, and 0.80 eV by this rule, whose mean error was 0.50 eV (77% of the rises' mean size). 40% of those layers were of O, CO, Cl or F, and 75% on pure metals. A full layer can jam, since a step's products need their whole size in it, which can give a false lack of growth. Growth can be very sensitive to those sizes: making one residue 7% smaller cut one cycle's a hundredfold, and giving fragments that differ only in H their own sizes, in place of one, moved some onsets by over 200 K, in several functionals alike. The model also assumes that H crowds only H, that bare metal atoms crowd only each other, that a co-reactant's own O, N, halogen, Si, B, Al or Zn species crowd only each other (but for O beside a halide or oxide precursor), and that all the rest crowd each other. In DFT's layers those groups do crowd each other. The assumption stands in for a real layer's defects and for reactions on top of it, so the groups' amounts can add up to more than a real face holds. One further run has a single group."}, "checks_against_measurements": ["This model missed our pass mark against published processes (70% of each outcome right, and temperatures within 50 K, better than guessing their median and 75% in order). So did an earlier version, whose cases guided its changes. It ran at its own doses, on flat faces, and is fitted to no case, but wasn't built blind to any. Growth counted, self-limited or not, at any temperature that the paper tried, unless one foreign solid stayed favoured. The figures are rev-vdW-DF2's. Its new cases are too few for a pass. Of 6 processes that grew the metal, it grew it in 3, but all of those are just old cases with one more dose. In 6 that grew an oxide or a nitride, it grew no metal, but nothing else either. For 7 precursors, its temperatures of decomposition were a mean 219 K from the published ones (42% of the absolute temperature; +162 K with its sign), or 120 K (23%; +40 K) if their carbon can become graphite, against 85 K for guessing their median. Many of the published ones are only upper bounds, and one is disputed. On the old cases, which are no test of the changes, it grew the metal in 19 of the 24 that did (RPBE in 4, and rev-vdW-DF2 in 2 if every adsorbate crowds every other), and wrongly in 3 of the 11 that didn't. It was off by 78 K (16%; +58 K) in 18 lowest reported temperatures of growth, against 47 K for guessing, and by 267 K (50%; +255 K) in 8 of decomposition, or 126 K (24%; +37 K) with graphite, against 86 K. Temperatures outside 50 to 650 °C count as those ends, and without graphite 9 of the 15 precursors didn't decompose below 650 °C. Most of the processes that grew the metal burn the ligands of Ru, Rh or Ir, and none confirms the model's growth from a chloride, or of a silicide or an aluminide.", "The model also missed our pass mark on published processes for Co, Cu, Ni, Pt, W and four nitrides, with no silicide or aluminide among them. They were listed beforehand, but the model was then changed after runs on closely related cycles, and a few weren't calculated. In rev-vdW-DF2 it grew the metal in 13 of 15 that did (7 if every adsorbate crowds every other, and 4 in RPBE), though two of those were only a Cu precursor's own decomposition. The count stayed at 13 until more of nitrogen's steps were added, which made it 14, but that came after these results had been seen, so the gain is no test. It grew the metal in just 2 of 12 more that had been set aside as poorer tests. It grew a conducting nitride in 2 of 10 that did, and only from 450 °C. Of 28 that gave an oxide, another nitride or nothing, it wrongly grew the conductor in 11 (4 with that crowding), and nothing in 14. With O₂ or O₃ as the only co-reactant, all 12 processes of Co, Cu, Ni and W really gave oxides, but it gave the metal in 7. It was off by a mean 122 K (23% of the absolute temperature; +89 K with its sign) in 11 lowest reported temperatures of growth, most of all on the nitrides, against 79 K for guessing their median. In 11 temperatures of decomposition, many only bounds and none on Cu or Ni, it was off by 264 K (51%; +264 K), or 135 K (26%; +84 K) with graphite, against 66 K. Those figures count as 650 °C the 2 that didn't grow below that, and the 7 that didn't decompose (1 with graphite).", "Against the tabulated enthalpies of 26 whole reactions of 12 precursors (halides, carbonyls and RuO₄), for each molecule of precursor, the mean absolute error was 1.57 eV (47% of the mean size) in rev-vdW-DF2, 1.59 (47%) in r²SCAN+rVV10, 1.94 (57%) in optB88-vdW and 1.76 (52%) in RPBE. Every one was too far uphill in every method, so the methods' spread doesn't show this error. VASP repeated three of them in all but RPBE, and was a further 0.05 to 0.36 eV uphill (2% to 13% of the error). In rev-vdW-DF2, 93 differences between them of over 0.3 eV (5.1 on average) were 15% off, and 95% had the right sign. So rev-vdW-DF2 missed our pass mark (0.5 eV and 15%). For 3 that burn two precursors' ligands, the mean absolute error was 5.53 eV (8.9% of the mean size) in rev-vdW-DF2, 4.46 (7.1%) in r²SCAN+rVV10, 5.67 (9.1%) in optB88-vdW and 4.88 (7.8%) in RPBE. So rev-vdW-DF2 missed our pass mark (the same).", "Against 15 barriers of small molecules on Ru, Rh, Ir and NiAl, derived from measurements (three are those of functionals that match molecular beams, one of them RPBE), the mean absolute error was 0.41 eV (46% of the mean size) in rev-vdW-DF2, 0.50 (55%) in r²SCAN+rVV10, 0.35 (39%) in optB88-vdW and 0.16 (18%) in RPBE. On average rev-vdW-DF2 put the 7 from the gas 0.56 eV (77%) too low, the 5 splittings on the surface 0.29 eV (31%) too low and the 3 recombinations 0.28 eV (22%) too high. In rev-vdW-DF2, 29 differences between them of over 0.2 eV (0.87 on average) were 58% off, and 86% had the right sign. So rev-vdW-DF2 missed our pass mark (0.2 eV and 25%, with differences under 50% off and 85% right in sign). RPBE met it. Trends between faces are barely tested. No measured case had a halogen, a precursor or a large ligand, or was on Mo or a silicide.", "Against 9 binding energies of H, O and small molecules on Ru, Rh and Ir, derived from measurements, the mean absolute error was 0.33 eV (29% of the mean size) in rev-vdW-DF2, 0.49 (43%) in r²SCAN+rVV10, 0.33 (29%) in optB88-vdW and 0.29 (25%) in RPBE. In rev-vdW-DF2, all of them were too strong. RPBE's error is mostly that of NH₃ and two alkanes, which it binds too weakly or not at all. In rev-vdW-DF2, 7 differences between them of over 0.2 eV (0.61 on average) were 25% off, and 100% had the right sign. So rev-vdW-DF2 missed our pass mark (0.2 eV and 25%, with differences under 50% off and 85% right in sign). Trends between faces are barely tested. No measured case had a halogen, a precursor or a large ligand, or was on Mo or a compound."], "this_network": {"fragments": 53, "steps": {"with a saddle": 85, "with an estimated top": 4, "dropped, since a fragment of theirs falls apart by itself": 1}, "layers": 12}, "how_steps_are_given": "Each functional's list is the reaction energy and the barrier (electronic, in eV), and log10 of the rate constant per second at 200, 300 and 400 °C. All are for the bare face, and count from reactants that lie apart, so crowding changes them. A rate is the constant times each reactant's coverage, and a landing's is for one site at its dose's pressure. The bonds and the prefactor are rev-vdW-DF2's, and the prefactor goes with the electronic barrier at 300 °C. The lists of fastest steps rank only scissions, chosen transfers and desorption, and not additions or most other reverse steps, which may be faster.", "cycle": {"simulation": "rev-vdW-DF2's at 400 °C", "outcome": "no growth of W, with solid W17O47 favoured", "route": "A closed route for one unit of film, which doesn't run at any useful rate. It's pieced together from the commonest steps in any of that simulation's cycles, with a preference for taking up a co-reactant and for ordinary by-products.", "net": {"reaction": "WF6(g) + 3 HCOOH(g) → W(s) + 3 CO2(g) + 6 HF(g)", "electronic energy, and free energy at 200, 300 and 400 °C with each gas at 1 bar, in eV": {"rev-vdW-DF2": [2.8, -0.54, -1.2, -1.85], "r²SCAN+rVV10": [3.14, -0.21, -0.86, -1.52], "optB88-vdW": [3.13, -0.21, -0.87, -1.52], "RPBE": [2.13, -1.22, -1.87, -2.53]}, "agreement": "The functionals agree on the sign at 300 °C, where they differ by up to 1.01 eV, or 84% of its mean size.", "by_other_methods": {"about": "Enthalpy at 298 K, partly from measurement. The gases and the solid's free atoms are in each method, in Gaussians, with rev-vdW-DF2's vibrations. The atoms condense by their elements' measured enthalpies of sublimation (CRC Handbook, 2000), and a compound forms from its elements in rev-vdW-DF2. It has no spin–orbit coupling, whose lowering of a heavy atom would put deposition further downhill. No rate or simulation uses it. Against the tabulated enthalpies of 12 reductions of gaseous halides and oxides by H₂, the mean absolute error was 0.46 eV (20% of the mean size) in ωB97M-V, 0.55 (23%) in ωB97M(2) and 0.35 (15%) in CCSD(T). So ωB97M-V missed our pass mark (0.5 eV and 15%). On the 26 reactions by which the slabs' methods were checked, the mean absolute error was 0.72 eV (21% of the mean size) in ωB97M-V, 0.85 (25%) in ωB97M(2) and 0.32 (9.4%) in CCSD(T). On the 3 that burn ligands, the mean absolute error was 1.68 eV (2.7% of the mean size) in ωB97M-V, 1.68 (2.7%) in ωB97M(2) and 0.32 (2.1%) in CCSD(T) (on the 1 that gave a value). No scored case had Rh or Ir.", "enthalpy_at_25_°C_eV": {"CCSD(T)": 1.35, "ωB97M-V": 1.56, "ωB97M(2)": 1.76}}}, "doses": [{"dose": "WF6", "sum": "WF6(g) → W(s) + 6 F*", "steps": [{"step": "WF6(g) → WF6*", "rev-vdW-DF2": [-1.14, 0.0, 3.7, 3.6, 3.6], "r²SCAN+rVV10": [-1.62, 0.0, 3.7, 3.6, 3.6], "optB88-vdW": [-1.32, 0.0, 3.7, 3.6, 3.6], "RPBE": [-0.17, 0.0, 2.7, 2.5, 2.5]}, {"step": "WF6* → WF5* + F*", "rev-vdW-DF2": [-1.99, 0.0, 13.0, 13.1, 13.1], "r²SCAN+rVV10": [-2.14, 0.0, 13.0, 13.1, 13.1], "optB88-vdW": [-1.86, 0.0, 13.0, 13.1, 13.1], "RPBE": [-1.49, 0.0, 12.4, 12.1, 12.0], "bonds_at_the_saddle": "W–F 2.18 Å", "log10_prefactor": 13.1}, {"step": "WF5* → WF4* + F*", "rev-vdW-DF2": [-0.54, 0.29, 9.2, 9.8, 10.1], "r²SCAN+rVV10": [-0.55, 0.28, 9.3, 9.9, 10.2], "optB88-vdW": [-0.55, 0.28, 9.3, 9.9, 10.2], "RPBE": [-0.55, 0.35, 8.5, 9.2, 9.6], "bonds_at_the_saddle": "W–F 2.09 Å", "log10_prefactor": 12.3}, {"step": "WF4* → WF3* + F*", "rev-vdW-DF2": [-0.26, 0.67, 5.8, 7.1, 7.9], "r²SCAN+rVV10": [-0.26, 0.74, 5.1, 6.5, 7.4], "optB88-vdW": [-0.24, 0.67, 5.8, 7.1, 7.9], "RPBE": [-0.27, 0.73, 5.3, 6.6, 7.5], "bonds_at_the_saddle": "W–F 2.48 Å", "log10_prefactor": 13.0}, {"step": "WF3* → WF2* + F*", "rev-vdW-DF2": [-0.03, 0.67, 6.2, 7.4, 8.3], "r²SCAN+rVV10": [-0.02, 0.72, 5.6, 6.9, 7.9], "optB88-vdW": [-0.03, 0.66, 6.3, 7.5, 8.4], "RPBE": [0.12, 0.59, 7.0, 8.1, 8.8], "bonds_at_the_saddle": "W–F 2.92 Å", "log10_prefactor": 13.3}, {"step": "WF2* → WF* + F*", "rev-vdW-DF2": [0.23, 0.71, 5.9, 7.2, 8.1], "r²SCAN+rVV10": [0.23, 0.79, 5.0, 6.5, 7.5], "optB88-vdW": [0.23, 0.71, 5.9, 7.2, 8.2], "RPBE": [0.08, 0.51, 8.1, 9.0, 9.7], "bonds_at_the_saddle": "W–F 2.59 Å", "log10_prefactor": 13.5}, {"step": "WF* → W* + F*", "rev-vdW-DF2": [0.62, 0.96, 2.4, 4.1, 5.4], "r²SCAN+rVV10": [0.65, 1.06, 1.3, 3.2, 4.6], "optB88-vdW": [0.61, 0.93, 2.6, 4.4, 5.6], "RPBE": [0.86, 1.13, 0.5, 2.6, 4.1], "bonds_at_the_saddle": "W–F 3.23 Å", "log10_prefactor": 12.5}, {"step": "W* → W(s)", "reaction_energy_eV": {"rev-vdW-DF2": -1.3, "r²SCAN+rVV10": -1.36, "optB88-vdW": -1.22, "RPBE": -1.2}}]}, {"dose": "HCOOH", "sum": "3 HCOOH(g) + 6 F* → 3 CO2(g) + 6 HF(g)", "steps": [{"step": "HCOOH(g) → HCOOH*", "times": "3", "rev-vdW-DF2": [-1.81, 0.0, 5.1, 5.0, 5.0], "r²SCAN+rVV10": [-2.12, 0.0, 5.1, 5.0, 5.0], "optB88-vdW": [-1.81, 0.0, 5.1, 5.0, 5.0], "RPBE": [-0.78, 0.0, 5.1, 5.0, 5.0]}, {"step": "HCOOH* + F* → HCOO* + HF*", "times": "3", "rev-vdW-DF2": [0.52, 0.52, 9.3, 10.3, 11.0], "r²SCAN+rVV10": [0.57, 0.57, 8.8, 9.8, 10.6], "optB88-vdW": [0.58, 0.58, 8.7, 9.8, 10.5], "RPBE": [0.44, 0.44, 9.7, 10.2, 10.5], "bonds_at_the_saddle": "O–H 1.20 Å, H–F 1.19 Å", "log10_prefactor": 14.8}, {"step": "HCOO* → CO2* + H*", "times": "3", "rev-vdW-DF2": [-0.17, 0.64, 8.1, 9.1, 9.8], "r²SCAN+rVV10": [-0.25, 0.68, 7.7, 8.7, 9.5], "optB88-vdW": [-0.11, 0.7, 7.5, 8.5, 9.3], "RPBE": [-0.3, 0.44, 10.2, 10.8, 11.2], "bonds_at_the_saddle": "C–H 1.67 Å", "log10_prefactor": 14.7}, {"step": "CO2* → CO2(g)", "times": "3", "rev-vdW-DF2": [1.63, 1.63, -0.7, 2.3, 4.4], "r²SCAN+rVV10": [1.89, 1.89, -3.5, 0.0, 2.4], "optB88-vdW": [1.58, 1.58, -0.2, 2.7, 4.7], "RPBE": [0.7, 0.7, 9.2, 10.4, 11.3], "log10_prefactor": 16.6}, {"step": "HF* → HF(g)", "times": "6", "rev-vdW-DF2": [0.31, 0.31, 11.0, 11.5, 11.8], "r²SCAN+rVV10": [0.41, 0.41, 9.9, 10.6, 11.1], "optB88-vdW": [0.31, 0.31, 11.0, 11.5, 11.8], "RPBE": [0.04, 0.04, 13.0, 13.1, 13.1], "log10_prefactor": 14.2}, {"step": "OH* + F* → HF* + O*", "times": "3", "rev-vdW-DF2": [0.33, 0.34, 9.9, 10.4, 10.7], "r²SCAN+rVV10": [0.4, 0.4, 9.2, 9.8, 10.2], "optB88-vdW": [0.37, 0.37, 9.5, 10.1, 10.4], "RPBE": [0.15, 0.27, 10.6, 11.0, 11.2], "bonds_at_the_saddle": "F–H 1.10 Å, H–O 1.28 Å", "log10_prefactor": 13.4}, {"step": "H* + O* → OH*", "times": "3", "rev-vdW-DF2": [1.28, 1.82, -5.5, -2.1, 0.2], "r²SCAN+rVV10": [1.41, 1.96, -6.9, -3.3, -0.8], "optB88-vdW": [1.27, 1.85, -5.8, -2.4, 0.0], "RPBE": [1.29, 1.79, -5.1, -1.8, 0.5], "bonds_at_the_saddle": "O–H 1.16 Å", "log10_prefactor": 13.9}]}]}, "competing_reactions": {"fastest_steps_of_each_reactant_and_ligand": {"WF6*": [{"step": "WF6* → WF5* + F*", "values": "as above"}, {"step": "WF6* + H* → WF5* + HF*", "note": "Its top isn't a converged saddle, but is held where a learned potential's was. In DFT further bonds parted beyond its top.", "rev-vdW-DF2": [-0.37, 4.4, 5.8, 6.9], "r²SCAN+rVV10": [-0.33, 0.83, 3.8, 5.4, 6.5], "optB88-vdW": [-0.22, 4.4, 5.9, 6.9], "RPBE": [-0.05, 0.65, 5.7, 6.9, 7.8], "log10_prefactor": 12.6}, {"step": "WF6* → WF6(g)", "rev-vdW-DF2": [1.14, 1.14, 3.7, 5.6, 7.0], "r²SCAN+rVV10": [1.62, 1.62, -1.5, 1.4, 3.4], "optB88-vdW": [1.32, 1.32, 1.8, 4.1, 5.7], "RPBE": [0.17, 0.17, 13.0, 13.1, 13.1], "log10_prefactor": 15.7}], "HCOOH*": [{"step": "HCOOH* → HCO* + OH*", "rev-vdW-DF2": [-1.48, 0.24, 11.2, 11.5, 11.8], "r²SCAN+rVV10": [-1.66, 0.27, 10.8, 11.3, 11.6], "optB88-vdW": [-1.44, 0.21, 11.4, 11.8, 12.0], "RPBE": [-1.38, 0.2, 11.5, 11.9, 12.1], "bonds_at_the_saddle": "C–O 1.87 Å", "log10_prefactor": 13.6}, {"step": "HCOOH* → CHOH* + O*", "rev-vdW-DF2": [-1.23, 0.35, 9.8, 10.4, 10.8], "r²SCAN+rVV10": [-1.36, 0.35, 9.8, 10.4, 10.8], "optB88-vdW": [-1.18, 0.34, 9.8, 10.4, 10.9], "RPBE": [-1.22, 0.35, 9.7, 10.3, 10.8], "bonds_at_the_saddle": "O–C 1.92 Å", "log10_prefactor": 13.4}, {"step": "HCOOH* → COOH* + H*", "rev-vdW-DF2": [-0.42, 0.5, 9.6, 10.3, 10.9], "r²SCAN+rVV10": [-0.53, 0.47, 10.0, 10.7, 11.1], "optB88-vdW": [-0.33, 0.59, 8.6, 9.5, 10.2], "RPBE": [-0.58, 0.37, 11.0, 11.5, 11.9], "bonds_at_the_saddle": "C–H 1.41 Å", "log10_prefactor": 14.7}, {"step": "HCOOH* → HCOOH(g)", "rev-vdW-DF2": [1.81, 1.81, -0.8, 2.4, 4.7], "r²SCAN+rVV10": [2.12, 2.12, -4.1, -0.3, 2.4], "optB88-vdW": [1.81, 1.81, -0.9, 2.4, 4.6], "RPBE": [0.78, 0.78, 10.1, 11.4, 12.3], "log10_prefactor": 18.3}]}, "the_precursor_alone": {"about": "One dose and purge of the precursor on the clean face at 400 °C, in rev-vdW-DF2's simulation.", "gases_given_off_less_taken_up_per_nm2": {"WF6(g)": -2.4, "WF5(g)": 0.21}, "left_on_each_nm2": {"F*": 13}, "doubt": "For its gases to leave at 400 °C, the model's crowding has to weaken their binding: WF5's by at least 1.1 eV. On a real face they may stay, or react in another way.", "one_of_its_routes": "WF6(g) → W(s) + 6 F*", "steps": [{"step": "WF6(g) → WF6*", "values": "as above"}, {"step": "WF6* → WF5* + F*", "values": "as above"}, {"step": "WF5* → WF4* + F*", "values": "as above"}, {"step": "WF4* → WF3* + F*", "values": "as above"}, {"step": "WF3* → WF2* + F*", "values": "as above"}, {"step": "WF2* → WF* + F*", "values": "as above"}, {"step": "WF* → W* + F*", "values": "as above"}, {"step": "W* → W(s)", "values": "as above"}]}, "by_thermodynamics": {"about": "Each reactant's most favourable overall reaction by itself or with the film, whatever its rate, among the calculated solids and this network's gases, by rev-vdW-DF2's free energy at 300 °C.", "WF6": "none", "HCOOH": {"reaction": "1.723 W(s) + HCOOH(g) → 0.04255 W17O47(s) + WC(s) + H2(g)", "electronic energy, and free energy at 200, 300 and 400 °C with each gas at 1 bar, in eV": {"rev-vdW-DF2": [-2.75, -2.6, -2.52, -2.45], "r²SCAN+rVV10": [-2.85, -2.7, -2.62, -2.55], "optB88-vdW": [-3.01, -2.86, -2.78, -2.71], "RPBE": [-1.79, -1.64, -1.56, -1.49]}, "agreement": "The functionals agree on the sign at 300 °C, where they differ by up to 1.22 eV, or 51% of its mean size."}}, "decomposition_in_the_gas": {"method": "Single points in Gaussian bases in our DFT code, on PBE0-D3(BJ) structures, for the single steps that a search with the learned potential OrbMol-v2 found likeliest. Saddles have transition-state theory's rates, and bonds that break without one a ceiling, from rejoining at every collision. The rates are for 10 Pa of the vapour in 100 Pa of N2, and are forward ones alone, so less is lost where the products rejoin. Surfaces, chains and routes of several steps aren't counted, and can be far faster. Against 5 measured rates of silanes' and aluminium alkyls' eliminations at high pressure, the rates were off by a mean factor of 18.1 in ωB97M-V, 19.8 in PBE0-D3(BJ) and 86.0 in r²SCAN-D4. As free-energy barriers, in ωB97M-V, 8 differences between them of over 0.2 eV (0.68 on average) were 29% off, and 100% had the right sign. So ωB97M-V missed our pass mark (tenfold, with differences under 50% off and 85% right in sign). No transition metal's rate was checked, nor the slowing at low pressure. These rates aren't in the simulation.", "WF6": {"fastest_at_400_°C": "WF6 → WF5 + F", "log10 of a ceiling on the calculated channels' forward rate per second at 200, 300 and 400 °C": {"ωB97M-V": [-33.5, -24.4, -18.0], "PBE0-D3(BJ)": [-33.9, -24.7, -18.2], "r²SCAN-D4": [-38.8, -28.7, -21.6], "ωB97M(2)": [-34.9, -25.5, -18.9], "CCSD(T)": [-35.2, -25.7, -19.1]}}, "HCOOH": {"fastest_at_400_°C": "HCOOH → H2O + CO", "log10 of the calculated channels' forward rate per second at 200, 300 and 400 °C": {"ωB97M-V": [-18.4, -13.1, -9.4], "PBE0-D3(BJ)": [-18.0, -12.8, -9.1], "r²SCAN-D4": [-16.7, -11.7, -8.2], "ωB97M(2)": [-18.3, -13.0, -9.3], "CCSD(T)": [-18.4, -13.1, -9.3]}}}}, "simulated_growth": {"about": "Simulated every 25 °C. Growth is the metal's atoms a nm² in the last cycle, and counts from 0.15. It's unlimited, as in chemical vapour deposition, if it's over 30 or if a dose of the precursor by itself still deposits over a quarter as much after 200 to 1,900 s of it, on the shared steps, which lack any traps or routes that this cycle's add. That deposit may then still be changing, by tenfold or more. What one reactant deposits otherwise is named at about that share, and etching is a net loss of the metal. Such rates assume an endless supply of gas. Self-limited growth needn't be saturated, since the cycle may clear the residues that stop a reactant by itself. A window is where growth is self-limited, the metal's share of the deposit is within 9 at.% of the film's, the precursor doesn't go on depositing with its residues, and no foreign solid is named. One is named only if it's favoured at the end of every dose (in unlimited growth, of the precursor's), among the elements and the incomplete set of compounds, nearly all binary, that were calculated. The face also has to hold over one atom a nm² of each of its foreign elements, even if only in whole ligands, so a solid may be favoured within a window too. Of several, the one that gains most for each of its atoms is named, though another may be more stable. All four functionals put every checked deposition from a halide, a carbonyl or RuO4 too far uphill, by about half of its enthalpy's mean size, so a lack of growth, or etching, may be false even where they agree.", "doubt": "Near or below the simulated amounts of O*, DFT's layers rebuild the face or react, so their saturation is unsure, and a real face may go on reacting.", "rev-vdW-DF2": {"outcomes": {"50 to 125 °C": "no growth of W", "150 to 650 °C": "no growth of W, with solid W17O47 favoured"}, "°C": [100, 150, 200, 250, 300, 350, 400], "W in a cycle": [0, 0, 0, 0, 0, 0, 0], "W from the precursor alone": [0, 0, 0, 0.028, 0.01, 0, 0], "at_400_°C_where_the_cycles_give_no_growth": {"left_on_each_nm2": {"O*": 14}}}, "r²SCAN+rVV10": {"outcomes": {"50 °C": "no growth of W, with solid C favoured", "75 to 125 °C": "no growth of W, with solid WO2 favoured", "150 °C": "no growth of W", "175 to 250 °C": "no growth of W, with solid WO2 favoured", "275 to 650 °C": "no growth of W, with solid W17O47 favoured"}, "°C": [100, 150, 200, 250, 300, 350, 400], "W in a cycle": [0, 0, 0, 0, 0, 0, 0], "W from the precursor alone": [0, 0, 0, 0, 0.016, 0, 0], "at_400_°C_where_the_cycles_give_no_growth": {"left_on_each_nm2": {"O*": 14, "C2*": 0.26}}}, "optB88-vdW": {"outcomes": {"50 to 200 °C": "no growth of W, with solid W17O47 favoured", "225 to 350 °C": "no growth of W, with solid C favoured", "375 to 650 °C": "no growth of W, with solid W17O47 favoured"}, "°C": [100, 150, 200, 250, 300, 350, 400], "W in a cycle": [0, 0, 0, 0, 0, 0, 0], "W from the precursor alone": [0, 0, 0, 0.028, 0, 0, 0], "at_400_°C_where_the_cycles_give_no_growth": {"left_on_each_nm2": {"O*": 14}}}, "RPBE": {"outcomes": {"50 to 425 °C": "no growth of W", "450 to 650 °C": "no growth of W, with solid W17O47 favoured"}, "°C": [100, 150, 200, 250, 300, 350, 400], "W in a cycle": [0, 0, 0, 0, 0, 0, 0], "W from the precursor alone": [0, 0, 0.0093, 0.0079, -0.041, -0.28, -1.3], "at_400_°C_where_the_cycles_give_no_growth": {"left_on_each_nm2": {"O*": 14}}}, "rev-vdW-DF2, if every adsorbate crowds every other": {"50 to 400 °C": "no growth of W, with solid C favoured", "425 to 650 °C": "no growth of W, with solid W17O47 favoured"}, "rev-vdW-DF2, if a metal atom can join or leave the film with one halogen, as at a kink": {"50 °C": "no growth of W", "75 °C": "no growth of W, with solid WO2 favoured", "100 to 650 °C": "no growth of W, with solid W17O47 favoured"}}, "one_simulated_cycle": {"about": "Cycle 100 of rev-vdW-DF2's simulation at 400 °C, on each nm². Only the largest amounts are given.", "doses": [{"dose": "WF6", "gases_given_off_less_taken_up": {}, "left_after_its_purge": {"O*": 14}}, {"dose": "HCOOH", "gases_given_off_less_taken_up": {"HCOOH(g)": -0.046, "H2(g)": 0.046, "CO2(g)": 0.045}, "left_after_its_purge": {"O*": 14}}]}, "simulated_window_up_to_400_°C": {"rev-vdW-DF2": "none", "r²SCAN+rVV10": "none", "optB88-vdW": "none", "RPBE": "none", "agreement": "No functional has one.", "rev-vdW-DF2, if every adsorbate crowds every other": "none", "rev-vdW-DF2, if a metal atom can join or leave the film with one halogen, as at a kink": "none"}}